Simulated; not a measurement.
{"formula": "B6P", "space_group": "R-3m", "property": "relaxed structure and ground state", "method": {"name": "r²SCAN-L", "program": "VASP 6.6.1", "in_general": "The crystal is relaxed with density functional theory in VASP, a plane-wave PAW code, using r²SCAN-L, a meta-GGA functional that takes the density's Laplacian in place of the orbitals' kinetic energy, with spin. DFT starts from a learned potential's guess (PET-MAD or PET-OMat) where that lies near the starting structure, and from the starting structure too where the guess goes far. A few collinear magnetic orders are tried wherever a moment survives, and the relaxation keeps the starting symmetry unless such an order lowers it. All this is at 0 K, for perfectly ordered crystals, without zero-point energy, spin–orbit coupling, a Hubbard U or long-range dispersion forces. VASP gives the energies, forces and stresses, and our own optimiser moves the atoms and the cell, with the stress corrected for the finite cutoff. With moments it converges badly in VASP at these settings. In our tests on 16 small magnets a tenth of its runs failed, and only four crystals had a result after four or more hours on 16 CPUs. Four elements that it doesn't take here converged in it to energies that seem too low by over 0.1 eV per atom, and a compound could do the same.", "caveats": ["In our tests this functional took one or more elements, which it isn't run on, to energies that seem too low by over 0.1 eV per atom. A compound could do the same."]}, "values": {"volume_Å3_per_atom": 8.72, "density_g_per_cm3": 2.61, "formation_energy_eV_per_atom": -0.311, "band_gap_eV": 2.51, "least_direct_gap_eV": 2.61, "magnetic_order": "none"}, "structure": {"cell": {"a": 5.98, "c": 11.831}, "sites": [["B", "18h", 0.1047, 0.8953, 0.3825], ["B", "18h", 0.1556, 0.8444, 0.5285], ["P", "6c", 0, 0, 0.0949]], "relaxed_in": "r²SCAN-L", "starting_structure": "a calculated one from the Materials Project", "before_relaxation": {"space_group": "R-3m", "cell": {"a": 5.979, "c": 11.828}, "sites": [["B", "18h", 0.1046, 0.8954, 0.3826], ["B", "18h", 0.1556, 0.8444, 0.5285], ["P", "6c", 0, 0, 0.0947]]}}, "notes_on_the_results": {"notes": ["Relaxed B₆P: space group R-3m, 14 atoms in the primitive cell, 8.72 Å³ per atom, 2.61 g/cm³", "Neighbours: B1 has 6 B at 1.73 to 1.88 Å. B2 has 5 B (2 at 1.75, 2 at 1.77 and 1 at 1.81 Å) and 1 P at 1.91 Å. P has 3 B at 1.91 Å and 1 P at 2.25 Å.", "Formation energy: −0.311 eV per atom, from α-rhombohedral B (space group R-3m) and black P (space group Cmce; measured enthalpies usually start from red P or else from white P, which lies higher).", "Magnetism: no moments survive from a start with parallel spins.", "Band gap (r²SCAN-L): 2.51 eV, indirect, from the zone-boundary point k = (0, 0, 1.5) to the zone-boundary point k = (0.5, 0, 0.5). The least direct gap is 2.61 eV, at the zone-boundary point k = (0.5, 0, 0.5). Here k is in the reciprocal axes of the conventional cell."]}, "run_times": {"this_calculation": ["VASP, r²SCAN-L single point, 2 runs (14 atoms): 35 s (50 k-points, spin-polarised, light settings) and 51 s (175 k-points) on 4 vCPUs (Intel Xeon).", "The learned potential PET-OMat, finite-difference Hessian to precondition DFT's relaxation (14 atoms): 13 s on 4 vCPUs (AMD EPYC).", "VASP, r²SCAN-L relaxation (14 atoms, 50 k-points, 3 steps): 68 s on 4 vCPUs (Intel Xeon).", "VASP, r²SCAN-L single point with band energies (14 atoms, 80 k-points, bands at 106 k-points): 1.8 min on 4 vCPUs (Intel Xeon).", "Together these used 18 vCPU-minutes."]}}